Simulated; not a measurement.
{"material": "R-3m LiPb(11-20) on Fddd TiGe₂(010)", "family": "joints between two conductors", "design": {"substrate": "TiGe2", "film": "LiPb", "fit": 1}, "method": "One abrupt interface between two stoichiometric slabs in vacuum, at 0 K, with the film strained to the substrate. Indices are on the axes of each space group's standard setting. Each crystal was relaxed beforehand in r²SCAN+rVV10 in VASP. The learned potential PET-MAD ranked its faces and endings, and with D3 chose the arrangement, and but for magnetic metals and some other magnets set the film's thinning and inner displacements and each slab's far face, which DFT holds as they are. r²SCAN+rVV10 in our DFT code (PAW, 480 eV, dipole correction) relaxed up to 6 Å on each side of the interface, and the same atoms of each slab alone, for up to three pairs of endings. The values are those of the pair with the highest work of separation less the cost of its two cuts, which is the potential's less what the bare slabs gain in DFT.", "check_against_measurements": {"summary": "The works were compared with published values for 30 pairs. The 6 pairs of solid elements, whose values rest on estimated surface energies, were 0.27 J/m² off (root mean square), but the 24 of a metal on a carbide, nitride or boride, mostly measured as liquid drops and then raised by 28% (the median by which the solid metals' calculated surface energies exceed their liquids' measured surface tensions), were 1.3 J/m² too high on average, and their differences hardly beat predicting none (1.15 against 1.26 J/m²). The work functions of 41 faces, nearly all of elements, were 0.31 eV off, and 0.11 eV too low on average. Works between other compounds, and the distance, are unchecked. About a fifth of the library was added after this comparison: most of its magnets, ordered alloys and semimetals, every crystal of over 24 atoms, and those with Pr, Nd or a noble gas.", "properties": {"work of separation": {"bar": "missed, with an error in a change of 1.18 J/m², against a bar of 0.45 and 1.44 for predicting no change", "least_change_taken_as_resolved": "1.45 J/m²"}, "contact potential": {"bar": "missed, with an error in a change of 0.41 eV, against a bar of 0.30 and 0.82 for predicting no change", "least_change_taken_as_resolved": "0.45 eV"}}}, "warnings": ["Nothing tests how far the two crystals would react in time, or whether this interface could be grown. Other faces, endings or oxygen contents can give very different values."], "substrate": {"formula": "TiGe2", "space_group": "Fddd", "lattice_lengths_A": [5.016, 8.589, 8.74], "face": "(010)", "cells_in_the_ending": 1, "outer_planes_before_relaxing": "Ge, Ti at 0.7 Å, Ge at 1.4 Å, Ge at 2.1 Å", "on_the_relaxed_bare_face": "each element's outermost atom lies at a depth of 0.0 Å for Ge and 0.7 Å for Ti", "bare_work_function_eV": 4.67}, "film": {"formula": "LiPb", "space_group": "R-3m", "lattice_lengths_A": [4.973, 4.973, 6.115], "face": "(11-20)", "cells_in_the_ending": 1, "outer_planes_before_relaxing": "LiPb, LiPb at 2.5 Å", "on_the_relaxed_bare_face": "each element's outermost atom lies at a depth of 0.0 Å for Li and 0.0 Å for Pb", "note": "The lattice lengths are the unstrained crystal's, and the bare levels the strained film's.", "bare_work_function_eV": 3.81}, "fit": "5 cells of LiPb(11-20) on 4 of TiGe₂(010), with [1-102] along [100], in 87.7 Å² and 122 atoms; the film is strained by +0.6% and −0.8% in the plane and +0.3% along its normal", "values": {"work_of_separation_J_per_m2": 1.22, "shortest_distance_across_A": 2.57, "contact_potential_eV": -0.86}, "standard_errors": {}, "definitions": {"work_of_separation_J_per_m2": "The energy to part the interface into two relaxed slabs, with the film still strained.", "shortest_distance_across_A": "The shortest distance between an atom of the substrate and one of the film.", "contact_potential_eV": "The film's work function less the substrate's, on the bare faces that join."}, "search": ["the learned potential PET-MAD, with D3's dispersion, relaxed 32 placings, and has a work of separation of 1.40 J/m² for this one", "TiGe₂ ends, before relaxing and in one cell of its face, in Ge, Ti at 0.7 Å, Ge at 1.4 Å, Ge at 2.1 Å", "LiPb ends, before relaxing and in one cell of its face, in LiPb, LiPb at 2.5 Å"], "other_endings": [], "bonding": "shortest distance across 2.57 Å (Li–Ge, the film's atom first); contacts within 1.17 times their covalent radii and 0.7 Å of both atoms' shortest: Li–Ge 6.8 per nm² at 2.57–2.74 Å, Pb–Ti 8.0 per nm² at 2.87–3.36 Å, Pb–Ge 4.6 per nm² at 2.89–2.98 Å, Li–Ti 4.6 per nm² at 3.07–3.21 Å", "structure": {"cell_A": [[5.016, 0.0, 0.0], [0.0, 17.479, 0.0], [0.0, 0.0, 38.4]], "symbols": "Ge Ti Ge Ge Ti Ge Ge Ti Ge Ge Ti Ge Ge Ti Ge Ge Ti Ge Ge Ti Ge Ge Ti Ge Ge Ti Ge Ge Ti Ge Ge Ti Ge Ge Ti Ge Ge Ti Ge Ge Ti Ge Ge Ti Ge Ge Ti Ge Ge Ti Ge Ge Ti Ge Ge Ti Ge Ge Ti Ge Ge Ti Ge Ge Ti Ge Ge Ti Ge Ge Ti Ge Li Pb Li Pb Li Pb Li Pb Li Pb Li Pb Li Pb Li Pb Li Pb Li Pb Li Pb Li Pb Li Pb Li Pb Li Pb Li Pb Li Pb Li Pb Li Pb Li Pb Li Pb Li Pb Li Pb Li Pb Li Pb", "substrate_atoms": 72, "positions_from_the_learned_potential_A": [[3.77, 10.93, 7.32], [0.01, 8.74, 8.03], [1.26, 10.92, 8.53], [2.51, 8.73, 9.14], [3.76, 10.92, 10.09], [0.0, 8.74, 10.76], [1.25, 10.92, 11.4], [2.51, 8.74, 12.12], [3.76, 10.92, 12.86], [0.0, 8.74, 13.59], [1.26, 10.93, 14.29], [2.52, 8.75, 14.99], [3.76, 10.92, 15.71], [0.02, 8.75, 16.37], [1.27, 10.91, 17.19], [2.48, 8.73, 17.88], [3.79, 10.87, 18.46], [4.86, 8.55, 19.1], [1.27, 15.3, 7.32], [2.51, 13.11, 8.03], [3.77, 15.29, 8.53], [0.0, 13.1, 9.14], [1.25, 15.29, 10.09], [2.51, 13.11, 10.76], [3.76, 15.29, 11.4], [5.02, 13.11, 12.12], [1.25, 15.29, 12.86], [2.51, 13.11, 13.59], [3.76, 15.3, 14.33], [5.02, 13.11, 15.04], [1.25, 15.29, 15.74], [2.51, 13.1, 16.43], [3.76, 15.29, 17.32], [0.08, 13.09, 17.86], [1.25, 15.28, 18.57], [2.75, 13.16, 19.18], [3.77, 2.19, 7.32], [0.01, 0.0, 8.03], [1.26, 2.18, 8.53], [2.51, 17.47, 9.14], [3.76, 2.18, 10.09], [0.0, 17.48, 10.76], [1.25, 2.19, 11.4], [2.51, 0.0, 12.12], [3.76, 2.18, 12.86], [0.0, 0.0, 13.59], [1.25, 2.19, 14.29], [2.51, 17.48, 15.04], [3.75, 2.19, 15.71], [5.01, 0.01, 16.4], [1.24, 2.19, 17.19], [2.42, 0.01, 17.87], [3.72, 2.24, 18.48], [4.77, 17.42, 19.11], [1.27, 6.56, 7.32], [2.51, 4.37, 8.03], [3.77, 6.55, 8.53], [0.0, 4.36, 9.14], [1.25, 6.55, 10.09], [2.51, 4.37, 10.76], [3.76, 6.56, 11.4], [5.02, 4.37, 12.12], [1.25, 6.55, 12.86], [2.51, 4.37, 13.59], [3.76, 6.56, 14.28], [5.0, 4.37, 15.0], [1.26, 6.56, 15.65], [2.49, 4.36, 16.38], [3.76, 6.56, 17.15], [0.04, 4.36, 17.82], [1.25, 6.56, 18.35], [2.7, 4.58, 19.07], [3.62, 4.58, 31.08], [1.11, 6.33, 31.07], [1.12, 4.58, 28.54], [3.63, 6.32, 28.63], [3.63, 4.58, 26.1], [1.12, 6.32, 26.1], [1.08, 4.5, 23.6], [3.49, 6.36, 23.45], [3.9, 4.09, 21.3], [1.03, 6.07, 21.18], [3.62, 8.08, 31.08], [1.11, 9.82, 31.07], [1.12, 8.07, 28.54], [3.63, 9.82, 28.63], [3.63, 8.07, 26.1], [1.12, 9.82, 26.1], [0.96, 8.12, 23.57], [3.48, 9.81, 23.64], [2.93, 8.34, 20.85], [1.2, 10.65, 20.5], [3.62, 11.57, 31.08], [1.11, 13.32, 31.07], [1.12, 11.57, 28.54], [3.63, 13.32, 28.63], [3.63, 11.57, 26.1], [1.12, 13.32, 26.1], [0.99, 11.53, 23.52], [3.49, 13.39, 23.7], [3.62, 11.77, 21.36], [0.88, 13.66, 21.35], [3.62, 15.07, 31.08], [1.11, 16.82, 31.07], [1.12, 15.07, 28.54], [3.63, 16.81, 28.63], [3.63, 15.06, 26.1], [1.12, 16.81, 26.1], [1.14, 15.11, 23.85], [3.76, 16.79, 23.69], [3.71, 15.31, 20.58], [1.39, 16.78, 21.4], [3.62, 1.08, 31.08], [1.11, 2.83, 31.07], [1.12, 1.08, 28.54], [3.63, 2.83, 28.63], [3.63, 1.08, 26.1], [1.12, 2.83, 26.1], [1.19, 1.17, 23.59], [3.63, 2.8, 23.8], [3.78, 1.08, 21.36], [1.23, 2.45, 20.57]], "relaxed_positions_A": [[3.77, 10.93, 7.32], [0.01, 8.74, 8.03], [1.26, 10.92, 8.53], [2.51, 8.73, 9.14], [3.76, 10.92, 10.09], [0.0, 8.74, 10.76], [1.25, 10.92, 11.4], [2.51, 8.74, 12.12], [3.76, 10.92, 12.86], [0.0, 8.74, 13.59], [1.26, 10.92, 14.35], [2.51, 8.74, 15.01], [3.76, 10.92, 15.73], [0.01, 8.75, 16.41], [1.27, 10.91, 17.25], [2.48, 8.72, 17.9], [3.78, 10.87, 18.49], [4.83, 8.54, 19.12], [1.27, 15.3, 7.32], [2.51, 13.11, 8.03], [3.77, 15.29, 8.53], [0.0, 13.1, 9.14], [1.25, 15.29, 10.09], [2.51, 13.11, 10.76], [3.76, 15.29, 11.4], [5.02, 13.11, 12.12], [1.25, 15.29, 12.86], [2.51, 13.11, 13.59], [3.76, 15.29, 14.36], [5.01, 13.11, 15.05], [1.25, 15.29, 15.76], [2.5, 13.09, 16.45], [3.76, 15.29, 17.33], [0.05, 13.09, 17.89], [1.25, 15.28, 18.58], [2.73, 13.14, 19.21], [3.77, 2.19, 7.32], [0.01, 0.0, 8.03], [1.26, 2.18, 8.53], [2.51, 17.47, 9.14], [3.76, 2.18, 10.09], [0.0, 17.48, 10.76], [1.25, 2.19, 11.4], [2.51, 0.0, 12.12], [3.76, 2.18, 12.86], [0.0, 0.0, 13.59], [1.25, 2.18, 14.35], [2.5, 17.47, 15.04], [3.75, 2.18, 15.73], [5.01, 0.0, 16.43], [1.24, 2.18, 17.24], [2.44, 0.0, 17.91], [3.72, 2.23, 18.5], [4.8, 17.43, 19.15], [1.27, 6.56, 7.32], [2.51, 4.37, 8.03], [3.77, 6.55, 8.53], [0.0, 4.36, 9.14], [1.25, 6.55, 10.09], [2.51, 4.37, 10.76], [3.76, 6.56, 11.4], [5.02, 4.37, 12.12], [1.25, 6.55, 12.86], [2.51, 4.37, 13.59], [3.76, 6.55, 14.34], [5.0, 4.36, 15.01], [1.25, 6.55, 15.68], [2.49, 4.35, 16.41], [3.76, 6.55, 17.2], [0.03, 4.36, 17.88], [1.25, 6.55, 18.41], [2.7, 4.55, 19.11], [3.74, 4.63, 31.17], [1.23, 6.38, 31.16], [1.24, 4.63, 28.63], [3.75, 6.37, 28.72], [3.75, 4.63, 26.19], [1.24, 6.37, 26.19], [1.13, 4.54, 23.66], [3.54, 6.4, 23.46], [4.04, 4.18, 21.27], [1.1, 6.23, 21.26], [3.74, 8.13, 31.17], [1.23, 9.87, 31.16], [1.24, 8.12, 28.63], [3.75, 9.87, 28.72], [3.75, 8.12, 26.19], [1.24, 9.87, 26.19], [0.97, 8.19, 23.65], [3.48, 9.85, 23.7], [2.97, 8.44, 20.92], [1.16, 10.63, 20.58], [3.74, 11.62, 31.17], [1.23, 13.37, 31.16], [1.24, 11.62, 28.63], [3.75, 13.37, 28.72], [3.75, 11.62, 26.19], [1.24, 13.36, 26.19], [0.93, 11.58, 23.62], [3.44, 13.44, 23.7], [3.57, 11.76, 21.41], [0.84, 13.66, 21.38], [3.74, 15.12, 31.17], [1.23, 16.87, 31.16], [1.24, 15.11, 28.63], [3.75, 16.86, 28.72], [3.75, 15.11, 26.19], [1.24, 16.86, 26.19], [1.11, 15.12, 23.91], [3.81, 16.83, 23.72], [3.7, 15.32, 20.52], [1.42, 16.78, 21.44], [3.74, 1.13, 31.17], [1.23, 2.88, 31.16], [1.24, 1.13, 28.63], [3.75, 2.88, 28.72], [3.75, 1.13, 26.19], [1.24, 2.88, 26.19], [1.23, 1.19, 23.65], [3.67, 2.87, 23.83], [3.81, 1.1, 21.4], [1.26, 2.44, 20.64]], "largest_force_eV_per_A": 0.016}, "run_times": ["structure search with the learned potential PET-MAD and D3 (122 atoms): 446 s on 16 vCPUs (AMD EPYC).", "r²SCAN+rVV10 relaxation of a slab in our DFT code, 3 runs (50 to 122 atoms): 49 to 396 s each on 16 vCPUs (AMD EPYC, Intel Xeon).", "r²SCAN+rVV10 single point of a slab in our DFT code, 3 runs (50 to 122 atoms): 49 to 147 s each on 16 vCPUs (AMD EPYC)."]}